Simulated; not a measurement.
{"formula": "Sr2Au2Sn", "space_group": "C2/c", "property": "Mössbauer parameters", "of": {"nucleus": "119Sn"}, "method": {"name": "r²SCAN", "program": "dft", "known_error": "In our tests its isomer shifts missed 27 measured ones by 0.12 mm/s on average, and its splittings were typically a quarter off, and too large for tin(II)."}, "notes": ["The parameters are for atoms at rest. Velocities are for the γ ray of 23.87 keV. The splitting has the sign of eQVzz, for the excited level's tabulated quadrupole moment Q of −132 mb (Stone, IAEA, INDC(NDS)-0833, 2021).", "The isomer shift is against CaSnO₃ or SnO₂, from the density at the nucleus by a straight line that is fitted to the measured shifts of 27 sites. How well it ranks similar crystals hasn't been tested.", "Spin–orbit coupling is left out, which can move the gradients at and beside Au and Sn. In our tests it moved some heavy elements' by next to nothing, and Bi's in Bi₂Se₃ by over half."], "structure": {"cell": {"a": 10.811, "b": 6.014, "c": 8.672, "beta": 105.32}, "sites": [["Sr", "8f", 0.1504, 0.145, 0.1504], ["Au", "8f", 0.1372, 0.3674, 0.4909], ["Sn", "4e", 0, 0.6678, 0.25]], "relaxed_in": "r²SCAN", "starting_structure": "a calculated one from the Alexandria database"}, "values": {"sites": {"Sn": {"isomer_shift_mm_per_s": 1.86, "quadrupole_splitting_mm_per_s": -0.63, "Vzz_1e21_V_per_m2": 7.59, "asymmetry": 0.22, "Vzz_axis": "towards a neighbouring Au"}}}, "ground_state": {"method": "r²SCAN", "program": "dft", "energy_above_hull_meV_per_atom": 21, "magnetic_order": "none"}, "notes_on_the_results": {"notes": ["By Löwdin's projections, Sn's valence shell holds 1.40 s and 3.21 p electrons, of which the p orbital along the axis of Vzz holds 1.02 electrons, and the two across it 1.10 each on average. These counts move charge from anions to cations, so they compare only between sites with like neighbours, and to about 0.03 electron. In our tests an imbalance of under 0.2 electron followed the gradient poorly. In a few test crystals an s electron was worth about +3.6 mm/s of shift, and a p electron −0.4.", "The remaining notes are on the crystal's structure and ground state.", "Another structure of this formula, one from Alexandria in space group Immm, lies 8 meV per atom below the crystal."]}, "run_times": {"this_property": ["r²SCAN single point with electric field gradients, 2 runs (10 atoms): 25 s (726 k-points) and 54 s (1,568 k-points) on 16 vCPUs.", "r²SCAN single point (10 atoms, 320 k-points): 10 s on 16 vCPUs (AMD EPYC).", "Together these used 24 vCPU-minutes."]}}